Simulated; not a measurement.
{"fragment": "SiF4", "formula": "SiF4", "covered_by": "Si*, 18 in the cell, or 16.4 a nm²", "face": "Ir(211)", "about": "Part of a network of reactions for the thermal atomic layer deposition of Ir on itself. The slab was cut from the crystal at rev-vdW-DF2's lattice (a = 3.859 Å), and is 8.5 Å thick, with its lowest 50% of atoms held. It has (111) terraces three atoms wide, between (100) steps. In rev-vdW-DF2's tests of this slab with Cl, CO and an adatom, a finer k-mesh than the energies' moved an energy of adsorption by up to 0.008 eV (0.4%), a wider cell (where the site was the same) by 0.009 eV (0.5%), and more held layers by 0.02 eV (1.2%), where the percentages are of those energies' mean size.", "method": "Plane-wave PAW DFT in our DFT code. rev-vdW-DF2 made the structures and vibrations, from starts that learned potentials proposed, and r²SCAN+rVV10, optB88-vdW and RPBE are single points on those structures. optB88-vdW is close kin to rev-vdW-DF2, so their agreement shows little. RPBE has no dispersion, so it binds large fragments too weakly, to the slab and to each other. A star marks what is adsorbed. Energies are electronic, with no zero-point energy unless they say so. PET-MAD ran with D3 dispersion. The slab is Ir72, with its lowest 36 atoms held, in a cell of 1.09 nm² by 27.5 Å, with a dipole correction. Its k-mesh is 2×2 shifted for structures and 3×3 shifted for energies, which are extrapolated from a Gaussian smearing of 0.2 eV. Each energy had a search for lower electronic states. rev-vdW-DF2's also tested for a magnet, and the other methods have spin only where it found one. In a bond or a structure the slab's atoms are marked (s) and the layer's (l), and z is from the slab's highest atom under the layer alone. Atoms count as bonded within 1.22 times the sum of their covalent radii plus 0.1 Å, and hollows of different stacking aren't told apart. Wavenumbers are with the slab held still, so by the reduced mass the stretch of a bond to one of its atoms is too low, by up to about half where that atom is much the lighter. The layer is held still too, so the stretch of a heavy atom's bond to one of its light atoms can be several times too low. The layer serves as the surface. Its atoms stay near their places in the lowest arrangement found in which all touch the slab, and none of the slab's moves by over about 1.8 Å. Each energy is taken against that layer alone. Whatever the equation names is added to the whole layer. Whether such a layer would form, or last at a process's temperature, isn't tested here.", "the_layer_alone_in_rev-vdW-DF2": {"copies_by_their_bonds": {"Si to 5 Ir": 6, "Si to 3 Ir": 5, "Si to 2 Ir": 4, "Si to 1 Ir": 3}, "contacts_of_bonding_length_between_copies": {"Si–Si": 30}}, "known_errors": ["Against 9 binding energies of H, O and small molecules on Ru, Rh and Ir, derived from measurements, the mean absolute error was 0.33 eV (29% of the mean size) in rev-vdW-DF2, 0.49 (43%) in r²SCAN+rVV10, 0.33 (29%) in optB88-vdW and 0.29 (25%) in RPBE. In rev-vdW-DF2, all of them were too strong. RPBE's error is mostly that of NH₃ and two alkanes, which it binds too weakly or not at all. In rev-vdW-DF2, 7 differences between them of over 0.2 eV (0.61 on average) were 25% off, and 100% had the right sign. So rev-vdW-DF2 missed our pass mark (0.2 eV and 25%, with differences under 50% off and 85% right in sign). Trends between faces are barely tested. No measured case had a halogen, a precursor or a large ligand, or was on Mo or a compound.", "That check is of clean faces. Among spectators only two values were checked, water's binding among O on Ru and CO's barrier to burning among O on Rh (with 0.44 of a layer, against the measured 0.5), and the mean absolute error was 0.18 eV (20% of the mean size) in rev-vdW-DF2, 0.33 (37%) in r²SCAN+rVV10, 0.18 (21%) in optB88-vdW and 0.27 (30%) in RPBE. These are too few for a pass.", "A lower arrangement may exist. A fragment that is no step's reactant has seldom had such a start.", "Of 161 random states and tops on covered faces, a search twice as long from another seed found one lower by over 0.1 eV for 29 (18%), by 1.12 eV at most, and only a higher one for 25. It found one for 1 of the 2 that had none.", "In 14 random cases with no spin in the narrower cells, VASP's r²SCAN+rVV10 gave the saddles' heights over their two ends within 0.008 eV of this program's on average (1.0% of their mean size), and 0.04 eV at worst."], "search": "The learned potential PET-MAD relaxed 112 starts, and then 96 changes to the lowest. The starts brought the free molecule down onto the layer, so a lower form may lie behind a barrier. Another learned potential relaxed the lowest again, with more starts. DFT relaxed 5 of the proposed structures.", "reaction": "SiF4(g) → SiF4*", "its_energy_eV": {"covered": {"rev-vdW-DF2": -0.5, "r²SCAN+rVV10": -0.48, "optB88-vdW": -0.57, "RPBE": 0.01, "range": "0.58 eV, 149% of their mean size (0.09 eV without RPBE)", "signs": "too near zero to tell"}, "clean": {"rev-vdW-DF2": -0.24, "r²SCAN+rVV10": -0.38, "optB88-vdW": -0.33, "RPBE": 0.14}}, "rise_from_the_clean_face_eV": {"rev-vdW-DF2": -0.26, "r²SCAN+rVV10": -0.1, "optB88-vdW": -0.24, "RPBE": -0.12, "range": "0.16 eV, 89% of their mean size (0.16 eV without RPBE)", "signs": "agree"}, "in_rev-vdW-DF2": {"bonded": "no bond to the slab", "bonded_on_the_clean_face": "no bond to the slab", "bonds_to_the_slab_Å": "none, and the nearest contact is 3.43 Å", "own_bonds_Å": {"F1–Si2": 1.57, "Si2–F3": 1.58, "Si2–F4": 1.57, "Si2–F5": 1.57}, "bader_charge_e": -0.06, "bader_charges_e": {"F1": -0.84, "Si2": 3.31, "F3": -0.85, "F4": -0.83, "F5": -0.85}, "work_function_eV": {"the_layer_alone": 4.72, "with_it": 4.71}, "wavenumbers_cm-1": "14 23 25 31 38 40 249 250 359 363 365 752 970 975 983", "structure_Å": "F1 0.00 0.00 4.29; Si2 0.44 1.51 4.27; F3 -0.64 2.36 3.50; F4 0.56 2.04 5.75; F5 1.84 1.65 3.56"}, "doubts": ["Some of these results are doubtful; see the notes after them."], "notes_on_the_results": {"doubts": ["SiF4* moves distant atoms of the slab or the layer by up to 0.48 Å, so its energy may include a change of the face itself.", "The layer itself may not last. In rev-vdW-DF2 a structure of it in which a copy rose out of contact with the slab lay 0.56 eV lower, and was set aside."]}, "run_times": ["a search for a fragment's layers with the learned potential PET-MAD (98 atoms): 3,565 s on 16 vCPUs (AMD EPYC).", "anneals by molecular dynamics, and relaxations with a learned potential, and not DFT (90 atoms): 182 s on one shared H100.", "relaxations with a learned potential, and not DFT, 2 runs (90 to 95 atoms): 1 to 21 s each on one shared H100.", "rev-vdW-DF2 relaxation of a slab in our DFT code, 10 runs (90 to 95 atoms): 215 to 1,220 s each on 16 vCPUs (AMD EPYC, Intel Xeon).", "rev-vdW-DF2 single point on a slab in our DFT code, with a search for lower electronic states, 4 runs (90 to 95 atoms): 64 to 779 s each on 16 vCPUs (AMD EPYC, Intel Xeon).", "a search for a fragment's poses with the learned potential PET-MAD (95 atoms): 894 s on 16 vCPUs (AMD EPYC).", "r²SCAN+rVV10 single point on a slab in our DFT code, with a search for lower electronic states, 2 runs (90 to 95 atoms): 254 to 642 s each on 16 vCPUs (AMD EPYC).", "optB88-vdW single point on a slab in our DFT code, with a search for lower electronic states, 2 runs (90 to 95 atoms): 69 to 117 s each on 16 vCPUs (AMD EPYC, Intel Xeon).", "RPBE single point on a slab in our DFT code, with a search for lower electronic states, 2 runs (90 to 95 atoms): 56 to 93 s each on 16 vCPUs (AMD EPYC, Intel Xeon).", "rev-vdW-DF2 force constants of an adsorbate by finite differences in our DFT code (95 atoms): 737 s on 16 vCPUs (AMD EPYC)."]}